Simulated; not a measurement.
{"formula": "Mg2IrAu", "space_group": "P4/mmm", "property": "Bader charges", "method": {"name": "r²SCAN, with Bader's analysis of the density", "program": "our DFT code", "known_error": "In our tests on over 100 crystals, our DFT code's and VASP's mean charges of an element differed by 0.01 e in the median, and by about 0.3 e at most, in perchlorates, where our DFT code's match a calculation with all the electrons."}, "notes": ["A Bader charge is not an oxidation state: in a salt it's usually smaller, and in an alloy it also counts how the atoms share the space.", "Our own script averages the atoms' charges, and gives any maximum of the density on a bond between two like atoms of a non-metal or metalloid to those atoms.", "Electrons between the atoms, as in an electride, count as an atom's unless the density has a maximum there.", "The values leave out spin–orbit coupling."], "caution": "The crystal's structure or ground state is in some doubt; see the notes after the results.", "values": {"mean_charges_e": {"Mg": 1.62, "Ir": -1.83, "Au": -1.41}, "mean_basin_volumes_Å3": {"Mg": 5.1, "Ir": 27.4, "Au": 25.5}}, "structure": {"cell": {"a": 4.422, "c": 3.23}, "sites": [["Mg", "2e", 0, 0.5, 0.5], ["Ir", "1a", 0, 0, 0], ["Au", "1c", 0.5, 0.5, 0]], "relaxed_in": "r²SCAN", "starting_structure": "a calculated one from the Alexandria database"}, "ground_state": {"method": "r²SCAN", "program": "our DFT code", "energy_above_hull_meV_per_atom": 22, "magnetic_order": "none"}, "notes_on_the_results": {"notes": ["The remaining notes are on the crystal's structure and ground state.", "The crystal lies 22 meV per atom above another structure of this formula, one from Alexandria in space group P4/mmm too but with its atoms arranged differently."]}, "run_times": {"this_property": ["Our DFT code, r²SCAN single point with Bader charges (4 atoms, 3,328 k-points): 12 s on 4 vCPUs (AMD EPYC)."]}}